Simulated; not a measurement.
{"formula": "Re3N", "space_group": "P-6m2", "property": "orbital make-up of the electronic states", "method": {"name": "r²SCAN, with Löwdin's projections of the states", "program": "our DFT code", "known_error": "In our tests on 61 crystals, our DFT code and VASP agreed within 0.05 eV on a centre and 1 point on a share nine times in ten, but another choice of orbitals often changes a share by 10 to 60% of itself, and typically moves a centre by 0.1 eV, or by 0.3 for an early metal's d and 0.7 for a metal's p."}, "notes": ["Our DFT code projects the states on free atoms' orbitals, made orthogonal by Löwdin's method, and our own script averages over energy, so counts and shares are approximate.", "A shell's centre is the mean energy of the middle 80% of its filled states, over all its element's atoms, and its marks are the means around their 10% and 90% points. Its count includes its share of the bonds, so a formally empty shell has one too.", "What a shell has below the lowest energy that is counted, as in the 2s bands of N, O and F, is left out, so its count can be short.", "Energies are from the Fermi level, and states are counted down to −12 eV. A shell may have gaps between its marks, so its centre is a mean and needn't be a level. Weight in a distant band can pull a mark far out, and the centre too.", "Densities of states are of both spins, and are converged to about 5%, except beside narrow peaks and in dips. Those at the Fermi level are averaged over about 0.1 eV, so beside a steep edge they take in its tail.", "The rest of the states lies in shells that aren't named, such as most elements' outer s, or in no orbital, as between the atoms. Most metals' empty p shells aren't projected on, so their neighbours' counts and shares take in part of that weight.", "These states are calculated without spin–orbit coupling, which would split Re 5d."], "values": {"filled_shells": {"Re 5d": {"electrons_per_atom": 5.7, "centre_eV": -3.72, "lower_mark_eV": -7.3, "upper_mark_eV": -1.1}, "N 2p": {"electrons_per_atom": 4.1, "centre_eV": -7.03, "lower_mark_eV": -9.3, "upper_mark_eV": -3.1}}, "states_at_the_fermi_level_per_eV_per_atom": 0.42, "mean_states_per_eV_per_atom_in_ranges_from_the_fermi_level": {"−1.5 to 0 eV": 0.46, "−0.3 to 0 eV": 0.47, "0 to 0.3 eV": 0.4, "0 to 1.5 eV": 0.46}, "shares_at_the_fermi_level_percent": {"Re 5d": 92, "N 2p": 6, "the rest": 3}, "states_at_the_fermi_level_per_eV_per_atom_of_its_element": {"Re 5d": 0.51, "N 2p": 0.093}}, "structure": {"cell": {"a": 2.813, "c": 7.131}, "sites": [["Re", "1a", 0, 0, 0], ["Re", "2h", "1/3", "2/3", 0.3014], ["N", "1b", 0, 0, 0.5]], "relaxed_in": "r²SCAN", "starting_structure": "a calculated one from the Materials Project"}, "ground_state": {"method": "r²SCAN", "program": "our DFT code", "energy_above_hull_meV_per_atom": 0, "magnetic_order": "none"}, "notes_on_the_results": {"notes": ["Within 1.5 eV of the Fermi level the density of states, per eV and atom and averaged over about 0.1 eV, is highest (0.74) at the upper end of that range. Within 1.5 eV of the Fermi level it is lowest (0.27) at −0.80 eV."]}, "run_times": {"this_property": ["Our DFT code, r²SCAN single point with density of states (4 atoms, 980 k-points, 6,561-point k-mesh for the density of states): 16 s on 4 vCPUs (AMD EPYC)."]}}